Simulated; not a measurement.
{"series": "A free film of rutile (P4₂/mnm) SnO2 with (100) faces, at its crystal's own lattice, bare", "what_changes": "the thickness", "about": "These values are gathered from the members' own records, and the series may have further members that aren't given here. A pair of members is compared in the methods that have both. The methods disagree on it if two put it in opposite orders, each by more than any stated margin, and it's otherwise too close to tell if one is within that margin. Signs are counted likewise. A percentage is null where the mean size is within the margin. Agreement between methods doesn't show that they're right.", "quantities": [{"quantity": "the mean surface energy of its two faces, in J/m²", "methods_and_checks": ["Single points, in VASP unless another code is named, on r²SCAN+rVV10 structures that the learned potential PET-MAD searched, at 0 K with static nuclei. One-shot HSE06 is HSE06's energy and levels on r²SCAN+rVV10's orbitals, without self-consistency. r²SCAN+rVV10's bare surface energies, as means over Wulff shapes, against 17 measured on oxides, nearly all by calorimetry on powders: 28% off on average (our mark is 25%), and 7 are too large in size; the changes between them are 79% off (mark 50%), and 37 of 49 go the right way. This missed our marks. The measurements disagree too: monoclinic ZrO2 has 3.45 J/m² by its heat of solution (Radha et al., 2009), and 1.93 by that of adsorbing water (Drazin and Castro, 2015). r²SCAN+rVV10's shifts of the outer atoms, against 18 from diffraction on TiO2, Al2O3, MgO and ZnO: 64% off on average (our mark is 40%), and 12 are too large in size; 16 of 18 have the right sign. This missed our marks. A search with twice the effort, from another seed, found a lower form, by over 0.02 J/m², in 0 of 40 bare films that keep their phase. The largest gain was 0.00 J/m², or 0% of their mean surface energy. The records give the forms so found, but a film with no such start may have missed as much."], "members": [{"member": "2 layers", "note": "A film that we count as having left this phase is 0.07 J/m² lower in r²SCAN+rVV10.", "r²SCAN+rVV10": 1.648, "r²SCAN": 1.443, "PBEsol": 1.259, "LDA": 1.525, "one-shot HSE06": 1.332, "HSE06": 1.315}, {"member": "3 layers", "r²SCAN+rVV10": 1.672, "r²SCAN": 1.453, "PBEsol": 1.269, "LDA": 1.534, "one-shot HSE06": 1.342, "HSE06": 1.325}, {"member": "4 layers", "r²SCAN+rVV10": 1.678, "r²SCAN": 1.454, "PBEsol": 1.27, "LDA": 1.535, "one-shot HSE06": 1.343, "HSE06": 1.326}, {"member": "5 layers", "r²SCAN+rVV10": 1.681, "r²SCAN": 1.454, "PBEsol": 1.27, "LDA": 1.534, "one-shot HSE06": 1.341, "HSE06": 1.324}, {"member": "6 layers", "r²SCAN+rVV10": 1.682, "r²SCAN": 1.453, "PBEsol": 1.267, "LDA": 1.537, "one-shot HSE06": 1.344}, {"member": "8 layers", "r²SCAN+rVV10": 1.683, "r²SCAN": 1.452, "PBEsol": 1.267, "LDA": 1.536, "one-shot HSE06": 1.342}, {"member": "10 layers", "r²SCAN+rVV10": 1.683, "r²SCAN": 1.452, "PBEsol": 1.265, "LDA": 1.536, "one-shot HSE06": 1.343}], "agreement": {"margin": 0.02, "all methods": {"on_each_member's_sign": {"agree": 7, "disagree": 0}, "on_each_pair's_order": {"agree": 0, "disagree": 0, "too_close_to_tell": 21}}, "r²SCAN against r²SCAN+rVV10": {"on_each_member's_sign": {"agree": 7, "disagree": 0}, "on_each_pair's_order": {"agree": 0, "disagree": 0, "too_close_to_tell": 21}, "mean_difference": -0.224, "mean_absolute_difference_as_percent_of_the_mean_size": 13.4, "mean_absolute_difference_in_changes_between_members_as_percent_of_their_mean_size": null}, "PBEsol against r²SCAN+rVV10": {"on_each_member's_sign": {"agree": 7, "disagree": 0}, "on_each_pair's_order": {"agree": 0, "disagree": 0, "too_close_to_tell": 21}, "mean_difference": -0.409, "mean_absolute_difference_as_percent_of_the_mean_size": 24.4, "mean_absolute_difference_in_changes_between_members_as_percent_of_their_mean_size": null}, "LDA against r²SCAN+rVV10": {"on_each_member's_sign": {"agree": 7, "disagree": 0}, "on_each_pair's_order": {"agree": 0, "disagree": 0, "too_close_to_tell": 21}, "mean_difference": -0.141, "mean_absolute_difference_as_percent_of_the_mean_size": 8.4, "mean_absolute_difference_in_changes_between_members_as_percent_of_their_mean_size": null}, "one-shot HSE06 against r²SCAN+rVV10": {"on_each_member's_sign": {"agree": 7, "disagree": 0}, "on_each_pair's_order": {"agree": 0, "disagree": 0, "too_close_to_tell": 21}, "mean_difference": -0.334, "mean_absolute_difference_as_percent_of_the_mean_size": 20.0, "mean_absolute_difference_in_changes_between_members_as_percent_of_their_mean_size": null}, "HSE06 against r²SCAN+rVV10": {"on_each_member's_sign": {"agree": 4, "disagree": 0}, "on_each_pair's_order": {"agree": 0, "disagree": 0, "too_close_to_tell": 6}, "mean_difference": -0.347, "mean_absolute_difference_as_percent_of_the_mean_size": 20.8, "mean_absolute_difference_in_changes_between_members_as_percent_of_their_mean_size": null}}}, {"quantity": "the film's energy over the compound's usual crystal, in meV per cation", "methods_and_checks": ["Single points, in VASP unless another code is named, on r²SCAN+rVV10 structures that the learned potential PET-MAD searched, at 0 K with static nuclei. One-shot HSE06 is HSE06's energy and levels on r²SCAN+rVV10's orbitals, without self-consistency. r²SCAN+rVV10's bare surface energies, as means over Wulff shapes, against 17 measured on oxides, nearly all by calorimetry on powders: 28% off on average (our mark is 25%), and 7 are too large in size; the changes between them are 79% off (mark 50%), and 37 of 49 go the right way. This missed our marks. The measurements disagree too: monoclinic ZrO2 has 3.45 J/m² by its heat of solution (Radha et al., 2009), and 1.93 by that of adsorbing water (Drazin and Castro, 2015). r²SCAN+rVV10's shifts of the outer atoms, against 18 from diffraction on TiO2, Al2O3, MgO and ZnO: 64% off on average (our mark is 40%), and 12 are too large in size; 16 of 18 have the right sign. This missed our marks. A search with twice the effort, from another seed, found a lower form, by over 0.02 J/m², in 0 of 40 bare films that keep their phase. The largest gain was 0.00 J/m², or 0% of their mean surface energy. The records give the forms so found, but a film with no such start may have missed as much."], "members": [{"member": "2 layers", "note": "A film that we count as having left this phase is 0.07 J/m² lower in r²SCAN+rVV10.", "r²SCAN+rVV10": 1563.2, "r²SCAN": 1368.8, "PBEsol": 1194.4, "LDA": 1446.7, "one-shot HSE06": 1262.9, "HSE06": 1247.0}, {"member": "3 layers", "r²SCAN+rVV10": 1057.1, "r²SCAN": 918.6, "PBEsol": 802.1, "LDA": 969.9, "one-shot HSE06": 848.7, "HSE06": 838.0}, {"member": "4 layers", "r²SCAN+rVV10": 795.7, "r²SCAN": 689.4, "PBEsol": 602.1, "LDA": 727.7, "one-shot HSE06": 637.1, "HSE06": 628.9}, {"member": "5 layers", "r²SCAN+rVV10": 637.8, "r²SCAN": 551.7, "PBEsol": 481.7, "LDA": 582.1, "one-shot HSE06": 508.9, "HSE06": 502.5}, {"member": "6 layers", "r²SCAN+rVV10": 531.7, "r²SCAN": 459.3, "PBEsol": 400.7, "LDA": 485.9, "one-shot HSE06": 424.8}, {"member": "8 layers", "r²SCAN+rVV10": 399.0, "r²SCAN": 344.3, "PBEsol": 300.3, "LDA": 364.2, "one-shot HSE06": 318.1}, {"member": "10 layers", "r²SCAN+rVV10": 319.3, "r²SCAN": 275.4, "PBEsol": 240.0, "LDA": 291.4, "one-shot HSE06": 254.7}], "agreement": {"margin": 3.0, "all methods": {"on_each_member's_sign": {"agree": 7, "disagree": 0}, "on_each_pair's_order": {"agree": 21, "disagree": 0}}, "r²SCAN against r²SCAN+rVV10": {"on_each_member's_sign": {"agree": 7, "disagree": 0}, "on_each_pair's_order": {"agree": 21, "disagree": 0}, "mean_difference": -99.5, "mean_absolute_difference_as_percent_of_the_mean_size": 13.1, "mean_absolute_difference_in_changes_between_members_as_percent_of_their_mean_size": 12.3}, "PBEsol against r²SCAN+rVV10": {"on_each_member's_sign": {"agree": 7, "disagree": 0}, "on_each_pair's_order": {"agree": 21, "disagree": 0}, "mean_difference": -183.0, "mean_absolute_difference_as_percent_of_the_mean_size": 24.2, "mean_absolute_difference_in_changes_between_members_as_percent_of_their_mean_size": 23.4}, "LDA against r²SCAN+rVV10": {"on_each_member's_sign": {"agree": 7, "disagree": 0}, "on_each_pair's_order": {"agree": 21, "disagree": 0}, "mean_difference": -62.3, "mean_absolute_difference_as_percent_of_the_mean_size": 8.2, "mean_absolute_difference_in_changes_between_members_as_percent_of_their_mean_size": 7.4}, "one-shot HSE06 against r²SCAN+rVV10": {"on_each_member's_sign": {"agree": 7, "disagree": 0}, "on_each_pair's_order": {"agree": 21, "disagree": 0}, "mean_difference": -150.0, "mean_absolute_difference_as_percent_of_the_mean_size": 19.8, "mean_absolute_difference_in_changes_between_members_as_percent_of_their_mean_size": 19.1}, "HSE06 against r²SCAN+rVV10": {"on_each_member's_sign": {"agree": 4, "disagree": 0}, "on_each_pair's_order": {"agree": 6, "disagree": 0}, "mean_difference": -209.0, "mean_absolute_difference_as_percent_of_the_mean_size": 20.7, "mean_absolute_difference_in_changes_between_members_as_percent_of_their_mean_size": 19.6}}}, {"quantity": "the film's gap, in eV", "methods_and_checks": ["Single points, in VASP unless another code is named, on r²SCAN+rVV10 structures that the learned potential PET-MAD searched, at 0 K with static nuclei. One-shot HSE06 is HSE06's energy and levels on r²SCAN+rVV10's orbitals, without self-consistency. The crystals' ionisation energies in HSE06, one-shot or self-consistent, against 9 from photoemission on oxides and GaN: 7% off on average (our mark is 10%), and 3 are too large in size; the changes between them are 71% off (mark 50%), and 24 of 27 go the right way. This missed our marks. A search with twice the effort, from another seed, found a lower form, by over 0.02 J/m², in 0 of 40 bare films that keep their phase. The largest gain was 0.00 J/m², or 0% of their mean surface energy. The records give the forms so found, but a film with no such start may have missed as much. One-shot gaps are wider than self-consistent ones by 10% in TiO2, 32% in CeO2, and within 5% of them in our other compounds that had both."], "members": [{"member": "2 layers", "note": "A film that we count as having left this phase is 0.07 J/m² lower in r²SCAN+rVV10.", "r²SCAN+rVV10": 2.34, "one-shot HSE06": 3.36, "HSE06": 3.35}, {"member": "3 layers", "r²SCAN+rVV10": 2.14, "one-shot HSE06": 3.08, "HSE06": 3.07}, {"member": "4 layers", "r²SCAN+rVV10": 2.2, "one-shot HSE06": 3.17, "HSE06": 3.15}, {"member": "5 layers", "r²SCAN+rVV10": 2.12, "one-shot HSE06": 3.06, "HSE06": 3.04}, {"member": "6 layers", "r²SCAN+rVV10": 2.08, "one-shot HSE06": 3.06}, {"member": "8 layers", "r²SCAN+rVV10": 1.99, "one-shot HSE06": 3.0}, {"member": "10 layers", "r²SCAN+rVV10": 1.93, "one-shot HSE06": 2.97}], "agreement": {"margin": 0.05, "all methods": {"on_each_member's_sign": {"agree": 7, "disagree": 0}, "on_each_pair's_order": {"agree": 17, "disagree": 0, "too_close_to_tell": 4}}, "one-shot HSE06 against r²SCAN+rVV10": {"on_each_member's_sign": {"agree": 7, "disagree": 0}, "on_each_pair's_order": {"agree": 17, "disagree": 0, "too_close_to_tell": 4}, "mean_difference": 0.986, "mean_absolute_difference_as_percent_of_the_mean_size": 46.6, "mean_absolute_difference_in_changes_between_members_as_percent_of_their_mean_size": 29.2}, "HSE06 against r²SCAN+rVV10": {"on_each_member's_sign": {"agree": 4, "disagree": 0}, "on_each_pair's_order": {"agree": 5, "disagree": 0, "too_close_to_tell": 1}, "mean_difference": 0.952, "mean_absolute_difference_as_percent_of_the_mean_size": 43.3, "mean_absolute_difference_in_changes_between_members_as_percent_of_their_mean_size": 40.3}}}, {"quantity": "the crystal's ionisation energy through the film's faces, as their mean, in eV", "methods_and_checks": ["Single points, in VASP unless another code is named, on r²SCAN+rVV10 structures that the learned potential PET-MAD searched, at 0 K with static nuclei. One-shot HSE06 is HSE06's energy and levels on r²SCAN+rVV10's orbitals, without self-consistency. The crystals' ionisation energies in HSE06, one-shot or self-consistent, against 9 from photoemission on oxides and GaN: 7% off on average (our mark is 10%), and 3 are too large in size; the changes between them are 71% off (mark 50%), and 24 of 27 go the right way. This missed our marks. A search with twice the effort, from another seed, found a lower form, by over 0.02 J/m², in 0 of 40 bare films that keep their phase. The largest gain was 0.00 J/m², or 0% of their mean surface energy. The records give the forms so found, but a film with no such start may have missed as much. One-shot gaps are wider than self-consistent ones by 10% in TiO2, 32% in CeO2, and within 5% of them in our other compounds that had both."], "members": [{"member": "2 layers", "note": "A film that we count as having left this phase is 0.07 J/m² lower in r²SCAN+rVV10.", "r²SCAN+rVV10": 8.22, "one-shot HSE06": 9.07, "HSE06": 9.1}, {"member": "3 layers", "r²SCAN+rVV10": 8.28, "one-shot HSE06": 9.15, "HSE06": 9.17}, {"member": "4 layers", "r²SCAN+rVV10": 8.33, "one-shot HSE06": 9.2, "HSE06": 9.23}, {"member": "5 layers", "r²SCAN+rVV10": 8.38, "one-shot HSE06": 9.25, "HSE06": 9.28}, {"member": "6 layers", "r²SCAN+rVV10": 8.36, "one-shot HSE06": 9.23}, {"member": "8 layers", "r²SCAN+rVV10": 8.38, "one-shot HSE06": 9.26}, {"member": "10 layers", "r²SCAN+rVV10": 8.37, "one-shot HSE06": 9.24}], "agreement": {"margin": 0.05, "all methods": {"on_each_member's_sign": {"agree": 7, "disagree": 0}, "on_each_pair's_order": {"agree": 10, "disagree": 0, "too_close_to_tell": 11}}, "one-shot HSE06 against r²SCAN+rVV10": {"on_each_member's_sign": {"agree": 7, "disagree": 0}, "on_each_pair's_order": {"agree": 10, "disagree": 0, "too_close_to_tell": 11}, "mean_difference": 0.869, "mean_absolute_difference_as_percent_of_the_mean_size": 10.4, "mean_absolute_difference_in_changes_between_members_as_percent_of_their_mean_size": 12.5}, "HSE06 against r²SCAN+rVV10": {"on_each_member's_sign": {"agree": 4, "disagree": 0}, "on_each_pair's_order": {"agree": 4, "disagree": 0, "too_close_to_tell": 2}, "mean_difference": 0.892, "mean_absolute_difference_as_percent_of_the_mean_size": 10.7, "mean_absolute_difference_in_changes_between_members_as_percent_of_their_mean_size": 13.2}}}, {"quantity": "the mean surface stress, in N/m", "methods_and_checks": ["Single points, in VASP unless another code is named, on r²SCAN+rVV10 structures that the learned potential PET-MAD searched, at 0 K with static nuclei. One-shot HSE06 is HSE06's energy and levels on r²SCAN+rVV10's orbitals, without self-consistency. It hasn't been checked against measurements. A search with twice the effort, from another seed, found a lower form, by over 0.02 J/m², in 0 of 40 bare films that keep their phase. The largest gain was 0.00 J/m², or 0% of their mean surface energy. The records give the forms so found, but a film with no such start may have missed as much."], "members": [{"member": "2 layers", "note": "A film that we count as having left this phase is 0.07 J/m² lower in r²SCAN+rVV10.", "r²SCAN+rVV10": 2.26}, {"member": "3 layers", "r²SCAN+rVV10": 2.23}, {"member": "4 layers", "r²SCAN+rVV10": 2.18}, {"member": "5 layers", "r²SCAN+rVV10": 2.12}, {"member": "6 layers", "r²SCAN+rVV10": 2.29}, {"member": "8 layers", "r²SCAN+rVV10": 2.27}, {"member": "10 layers", "r²SCAN+rVV10": 2.36}]}]}